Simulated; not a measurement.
{"subject": "Diffusion of one Mn adatom at an A step (with a square microfacet) of Zn(0001)", "series": ["Adatoms at an A step (with a square microfacet) of Zn(0001), in which the adatom changes", "Mn adatoms at an A step (with a square microfacet) of metals' close-packed faces, in which the substrate's metal changes"], "substrate": "The cell has Zn₁₀₈ and one adatom, in 7.78 × 18.63 Å at 90°, and is 25.7 Å high. It was cut from the hcp crystal (a = 2.594 Å in r²SCAN+rVV10, and r²SCAN+rVV10's c/a of 1.881), with close-packed rows along x, and its lowest 54 atoms are held. The slab is the vicinal (1 0 -1 8) face, whose straight steps have no kinks and lie only four or five rows apart. The clean slab was relaxed in each semilocal method, also from one random shake, which found nothing lower by over 0.02 eV. No other reconstruction was tried, whatever the real face does.", "method": {"r²SCAN+rVV10": "Plane-wave PAW in the DFT code, with a cutoff of 510 eV (the middle of a smooth one), 4 × 2 k-points shifted off Γ, Gaussian smearing of 0.15 eV extrapolated to zero, and a dipole correction. Spin is collinear, with a free moment. Each site and saddle is converged to 0.03 eV/Å on DFT's own forces, and each saddle's DFT curvature along its path is negative or nearly zero, unless a doubt says otherwise. Forces had an SCF tolerance of 1e-6 eV an atom, which is looser than the default. Each energy had the default, and the program's search for lower electronic states.", "PBEsol": "Converged in the same way at its own lattice constant (+0.1%), with a cutoff of 420 eV. Its points began at r²SCAN+rVV10's, and it had no search of its own for other sites or paths.", "RPBE": "Converged in the same way at its own lattice constant (+3.2%), with a cutoff of 420 eV. r²SCAN+rVV10's points didn't give its barriers, so it had a search of its own, from those paths.", "search": "The learned potential PET-OMat-S v1.0.0, corrected to this case's 75 r²SCAN+rVV10 points, proposed the structures. From 18 unlike places it found 4 sites and traced 6 paths between sites, and 2 exchanges with one surface atom, of which DFT followed the lowest if it came within about 0.6 eV of the hops. Every energy here is DFT's, but which sites a saddle joins, and the stability of each point in other directions, rest on that corrected potential.", "left_out": "The energies have no zero-point or thermal part, and no spin–orbit coupling. The cell is neutral, and the surface has no defects but those named."}, "known_errors": ["Against 5 measured barriers along steps, r²SCAN+rVV10's median error is 35% (0.27 eV), and against 10 measured Ehrlich–Schwoebel barriers it is 0.15 eV (120% of their mean size), with 0.68 eV the worst. PBEsol's are 39% and 136%, and RPBE's 30% and 98%. Always guessing the median measured value would err by 18% and 0.05 eV (44%), so both miss our marks. It was noticed afterwards that one measured descent probably counts from a trap at the step's brink. Counted so, r²SCAN+rVV10's median error falls to 0.10 eV (85%), which still misses. Real steps have kinks, at which descent can be easier. On flat faces, mostly of metals, r²SCAN+rVV10's barriers have a median error of 26% against 87 measurements, which misses our mark of 20%.", "Against 26 measured adsorption energies of metal atoms, nearly all on metals, r²SCAN+rVV10's median error is 26% (0.53 eV; always guessing the measured median gives 15%), and it binds too strongly in 21. That misses our mark of 10%.", "A harder search from other starts, begun on another potential, was made for 7 random cases of this sort (1 slower one had not ended, and may do worse). It changed none of 27 barriers by over 0.03 eV, and 1 more had a value in only one of the searches. Rearranged structures are only met by chance, and it met one over 0.1 eV below the usual search's lowest in none of those cases.", "In 4 random cases at steps, one more layer with a finer k-mesh and more vacuum changed barriers by a mean of 0.02 eV (4% of their mean size) and at most 0.05 eV, and adsorption energies by a mean of 0.01 eV (1% or less of their mean size) and at most 0.01 eV. It changed one case's Ehrlich–Schwoebel barriers by more, from +0.09 to -0.06 eV by a hop, and from -0.07 to -0.16 by exchange. Wider terraces weren't tried. "], "meanings": "An adsorption energy is from the clean slab and the free atom, and is negative where the atom binds. The terrace's hop runs along the step, between the first and second rows behind the edge's own. A barrier for descending counts from the lowest site at the brink, or from the terrace's if the brink has none. An Ehrlich–Schwoebel barrier is the descent's saddle less that of the terrace's hop. In an exchange the adatom takes the place of an atom of the edge, and pushes it out to the step's foot. Exchange on the terrace and along the foot isn't covered, though on some (100) faces it is the terrace's easier move.", "doubts": ["Some of these results are doubtful; see the notes after them."], "energies_eV": {"barrier for hopping along the step's foot": {"r²SCAN+rVV10": 0.117, "PBEsol": 0.103, "RPBE": 0.04}, "barrier for descending by a hop": {"r²SCAN+rVV10": 0.138, "PBEsol": 0.338}, "barrier for descending by exchange": {"r²SCAN+rVV10": 0.081, "PBEsol": 0.164}, "adsorption energy at the step's foot": {"r²SCAN+rVV10": -2.685, "PBEsol": -2.98, "RPBE": -2.122}}, "not_found": ["RPBE has no barrier for hopping on the terrace, as its search found no stable site or no path for that.", "The barrier for hopping on the terrace isn't given in r²SCAN+rVV10 and PBEsol, as r²SCAN+rVV10's lowest route has its top at the brink, between the edge's row and the first one behind it. That route's top lies 0.08 and 0.16 eV above the site.", "Nor is any Ehrlich–Schwoebel barrier given in r²SCAN+rVV10 and PBEsol, as those count from the terrace's saddle.", "RPBE has no barrier for descending by a hop, as its search found no stable site or no path for that."], "agreement_between_methods": ["The barrier for hopping along the step's foot spans 0.077 eV among these 3 methods, or 89% of their mean size.", "The adsorption energy at the step's foot spans 0.858 eV among these 3 methods, or 33% of their mean size.", "Of descent by a hop and descent by exchange, descent by exchange is lower in r²SCAN+rVV10 and PBEsol.", "They agree on the sign of each energy that more than one of them gives."], "rates_per_second": {"about": "At 25, 100, 250 and 400 °C, for crossing one copy of that saddle from the site that its barrier counts from, by transition-state theory with no tunnelling or recrossing. Every method takes r²SCAN+rVV10's prefactors, which treat the adatom alone, on a held slab, as a quantum harmonic oscillator. The prefactors haven't been checked against measurements, and an error of 0.1 eV in a barrier changes a rate 49-fold at 25 °C and 5.6-fold at 400 °C.", "hopping along the step's foot": {"prefactor": "2.7e12, 2.7e12, 2.7e12, 2.7e12 (from vibrations of 3.0, 4.4 and 4.5 THz at the site, and 4.3 and 5.2 THz across the saddle)", "note": "The barrier is under 3 kT from 25 °C in RPBE, and from 250 °C in r²SCAN+rVV10 and PBEsol. The motion is then no longer by separate hops, and the rate is only a scale.", "r²SCAN+rVV10": "2.8e10, 7.1e10, 2.0e11, 3.6e11", "PBEsol": "4.9e10, 1.1e11, 2.7e11, 4.6e11", "RPBE": "5.7e11, 7.8e11, 1.1e12, 1.3e12", "fastest_over_slowest": "20, 11, 5.5, 3.8"}, "descending by a hop": {"prefactor": "6.4e12, 6.3e12, 6.3e12, 6.2e12 (from vibrations of 3.3, 4.3 and 5.0 THz at the site, and 2.7 and 4.4 THz across the saddle)", "note": "The barrier is under 3 kT from 400 °C in r²SCAN+rVV10. The motion is then no longer by separate hops, and the rate is only a scale.", "r²SCAN+rVV10": "3.0e10, 8.7e10, 2.9e11, 5.8e11", "PBEsol": "1.2e7, 1.7e8, 3.5e9, 1.8e10", "fastest_over_slowest": "2.4e3, 5.0e2, 84, 31"}, "descending by exchange": {"prefactor": "2.7e12, 2.7e12, 2.7e12, 2.7e12 (assumed to be that for hopping along the step's foot, so these rates may be tenfold off or more)", "note": "The barrier is under 3 kT from 100 °C in r²SCAN+rVV10, and from 400 °C in PBEsol. The motion is then no longer by separate hops, and the rate is only a scale.", "r²SCAN+rVV10": "1.2e11, 2.2e11, 4.5e11, 6.7e11", "PBEsol": "4.6e9, 1.6e10, 7.1e10, 1.6e11", "fastest_over_slowest": "25, 13, 6.3, 4.2"}}, "sites_and_saddles_in_r²SCAN+rVV10": {"terrace site": {"nearest_neighbours_A": "1 Zn at 2.46, 2 Zn at 2.69, 2 Zn at 2.78, 2 Zn at 2.79", "distance_beyond_the_edge's_row_A": -2.16, "height_over_the_edge's_row_A": 2.0, "most_displaced_atom_of_the_slab": "Zn, by 1.02 Å, with its neighbours 2 Zn at 2.42, 1 Mn at 2.46, 2 Zn at 2.60, 1 Zn at 2.69 Å", "adatom's_Bader_charge_e": 0.47, "adatom's_Hirshfeld_moment_muB": 4.49, "cell's_moment_muB": 4.36, "change_in_the_work_function_eV": -0.06, "atoms_around_the_adatom_A": "Mn 0.00 0.00 0.00; Zn 0.00 -0.13 -2.46; Zn 2.57 0.01 -0.80; Zn -2.57 0.01 -0.80; Zn -1.27 2.07 -1.35; Zn 1.27 2.07 -1.35; Zn -1.29 -2.08 -1.33; Zn 1.30 -2.08 -1.32"}, "saddle on the terrace, whose barrier isn't given": {"energy_over_the_terrace_site_eV": 0.081, "nearest_neighbours_A": "1 Zn at 2.46, 1 Zn at 2.79, 1 Zn at 2.83, 1 Zn at 2.89", "distance_beyond_the_edge's_row_A": -1.67, "height_over_the_edge's_row_A": 2.05, "most_displaced_atom_of_the_slab": "Zn, by 0.67 Å", "adatom's_Bader_charge_e": 0.44, "adatom's_Hirshfeld_moment_muB": 5.05, "cell's_moment_muB": 5.19, "change_in_the_work_function_eV": -0.08, "adatom's_rough_share_of_the_motion_along_the_path": 0.38, "atoms_around_the_adatom_A": "Mn 0.00 0.00 0.00; Zn -0.08 -0.08 -2.45; Zn 1.21 2.07 -1.41; Zn -1.34 2.06 -1.40; Zn 2.49 -0.13 -1.47; Zn -2.61 -0.13 -1.50; Zn 1.23 -2.25 -2.00; Zn -1.37 -2.26 -2.04"}, "saddle of the descent by a hop": {"energy_over_the_terrace_site_eV": 0.138, "nearest_neighbours_A": "2 Zn at 2.55", "distance_beyond_the_edge's_row_A": 0.64, "height_over_the_edge's_row_A": 2.04, "most_displaced_atom_of_the_slab": "Zn, by 0.11 Å", "adatom's_Bader_charge_e": 0.39, "adatom's_Hirshfeld_moment_muB": 5.15, "cell's_moment_muB": 5.08, "change_in_the_work_function_eV": -0.33, "adatom's_rough_share_of_the_motion_along_the_path": 0.97, "atoms_around_the_adatom_A": "Mn 0.00 0.00 0.00; Zn -1.36 0.00 -2.15; Zn 1.37 0.00 -2.15; Zn 0.00 -2.20 -2.43; Zn -2.59 -2.24 -2.42; Zn 2.59 -2.24 -2.42"}, "site at the step's foot": {"nearest_neighbours_A": "2 Zn at 2.62, 2 Zn at 2.65, 1 Zn at 2.67", "distance_beyond_the_edge's_row_A": 2.41, "height_over_the_edge's_row_A": -0.05, "most_displaced_atom_of_the_slab": "Zn, by 0.26 Å", "adatom's_Bader_charge_e": 0.49, "adatom's_Hirshfeld_moment_muB": 4.58, "cell's_moment_muB": 4.55, "change_in_the_work_function_eV": -0.13, "atoms_around_the_adatom_A": "Mn 0.00 0.00 0.00; Zn -1.32 -2.23 -0.41; Zn 1.32 -2.22 -0.41; Zn -1.34 -0.13 -2.28; Zn 1.34 -0.13 -2.28; Zn 0.00 2.05 -1.70; Zn -2.59 2.00 -1.60; Zn 2.60 2.00 -1.59; Zn 0.00 -2.31 -2.84"}, "saddle along the step's foot": {"energy_over_the_terrace_site_eV": -0.869, "nearest_neighbours_A": "1 Zn at 2.50, 1 Zn at 2.51, 2 Zn at 2.78", "distance_beyond_the_edge's_row_A": 2.35, "height_over_the_edge's_row_A": -0.22, "most_displaced_atom_of_the_slab": "Zn, by 0.66 Å", "adatom's_Bader_charge_e": 0.54, "adatom's_Hirshfeld_moment_muB": 4.58, "cell's_moment_muB": 4.51, "change_in_the_work_function_eV": -0.1, "adatom's_rough_share_of_the_motion_along_the_path": 0.81, "atoms_around_the_adatom_A": "Mn 0.00 0.00 0.00; Zn 0.00 -0.07 -2.50; Zn 0.00 -2.51 0.02; Zn -1.30 2.01 -1.41; Zn 1.30 2.01 -1.41; Zn -2.56 -0.16 -1.70; Zn 2.56 -0.16 -1.70; Zn -2.56 -2.29 -0.21; Zn 2.56 -2.29 -0.21; Zn -1.29 -2.29 -2.61; Zn 1.29 -2.29 -2.61"}}, "clean_surface": {"work_function_eV": {"r²SCAN+rVV10": 4.3, "PBEsol": 4.27, "RPBE": 3.96}}, "free_atom": {"moment_muB": {"r²SCAN+rVV10": 5.0, "PBEsol": 5.0, "RPBE": 5.0}}, "notes_on_the_results": {"doubts": ["The search met a structure in which the atom has gone beneath the surface, or displaced or reacted with its atoms, and which is 0.39 eV lower in RPBE. So any barriers are those of a metastable adatom, and the barrier to that structure, which wasn't calculated, may be lower."]}, "run_times": ["r²SCAN+rVV10 relaxation of a bulk metal in the DFT code (2 atoms): 10 s on 8 vCPUs (AMD EPYC).", "r²SCAN+rVV10 relaxation of a clean slab (108 atoms): 30 s on one H100.", "search for sites and paths on the learned potential PET-OMat-S v1.0.0 (109 atoms): 200 s on 8 vCPUs (Intel Xeon).", "r²SCAN+rVV10 single points that steer the search in the DFT code, 12 runs (109 atoms): 15 to 22 s each on one H100.", "search for sites and paths on the learned potential PET-OMat-S v1.0.0, corrected to the DFT points so far, 8 runs (109 atoms): 94 to 1,213 s each on 8 vCPUs (AMD EPYC, Intel Xeon).", "r²SCAN+rVV10 points that settle a minimum, and its search for lower states, in the DFT code, 4 runs (109 atoms): 38 to 122 s each on one H100.", "r²SCAN+rVV10 points that settle a saddle, and its search for lower states, in the DFT code, 7 runs (109 atoms): 51 to 114 s each on one H100.", "r²SCAN+rVV10 single point of a clean slab, with the search for lower states, in the DFT code (108 atoms): 27 s on one H100.", "r²SCAN+rVV10 states of a free atom in the DFT code (1 atoms): 39 s on 8 vCPUs (AMD EPYC).", "r²SCAN+rVV10 single points for the adatom's vibrations in the DFT code, 4 runs (109 atoms): 48 to 57 s each on one H100.", "PBEsol relaxation of a bulk metal in the DFT code (2 atoms): 8 s on 8 vCPUs (AMD EPYC).", "PBEsol relaxation of a clean slab, 2 runs (108 atoms): 9 to 20 s each on one H100.", "PBEsol single point of a clean slab, with the search for lower states, in the DFT code (108 atoms): 20 s on one H100.", "PBEsol states of a free atom in the DFT code (1 atoms): 10 s on 8 vCPUs (AMD EPYC).", "PBEsol points that settle a minimum, and its search for lower states, in the DFT code, 2 runs (109 atoms): 40 to 52 s each on one H100.", "PBEsol points that settle a saddle, and its search for lower states, in the DFT code, 3 runs (109 atoms): 41 to 63 s each on one H100.", "RPBE relaxation of a bulk metal in the DFT code (2 atoms): 8 s on 8 vCPUs (AMD EPYC).", "RPBE relaxation of a clean slab, 2 runs (108 atoms): 11 to 21 s each on one H100.", "RPBE single point of a clean slab, with the search for lower states, in the DFT code (108 atoms): 20 s on one H100.", "RPBE states of a free atom in the DFT code (1 atoms): 13 s on 8 vCPUs (AMD EPYC).", "RPBE points that settle a minimum, and its search for lower states, in the DFT code, 4 runs (109 atoms): 33 to 46 s each on one H100.", "RPBE points that settle a saddle, and its search for lower states, in the DFT code, 4 runs (109 atoms): 33 to 67 s each on one H100.", "RPBE single points that steer the search in the DFT code (109 atoms): 18 s on one H100."]}